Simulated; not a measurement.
{"formula": "B2CS", "space_group": "I-42d", "property": "band gap under pressure", "method": {"name": "r²SCAN, from cells of slightly less and more volume with the shape and atoms relaxed, at 0 K", "program": "dft", "known_error": "In our tests of r²SCAN on nine mostly stiff crystals without moments, the gap's dE/d ln V was on average 1.0 eV from the measured one and its dE/dP 7 meV per GPa, though a soft crystal's error per GPa can be many times that."}, "notes": ["The remaining notes are on the crystal's structure and ground state.", "The gap in r²SCAN is typically 20 to 30% too narrow, by our tests."], "caution": "Some of these results are doubtful; see the notes after them.", "values": {"gap_slope_with_pressure_meV_per_GPa": -3.6, "gap_slope_with_log_volume_eV": 0.8, "least_direct_gap_slope_with_log_volume_eV": 0.84, "hydrostatic_bulk_modulus_GPa": 220}, "structure": {"cell": {"a": 4.149, "c": 8.201}, "sites": [["B", "8d", 0.1853, 0.25, 0.125], ["C", "4a", 0, 0, 0], ["S", "4b", 0, 0, 0.5]], "relaxed_in": "r²SCAN", "starting_structure": "a calculated one from the Alexandria database"}, "ground_state": {"method": "r²SCAN", "program": "dft", "energy_above_hull_meV_per_atom": 75, "band_gap_eV": 1.62, "magnetic_order": "none"}, "notes_on_the_results": {"notes": ["With 2% less and more volume (steps of 0.02 in ln V), and the shape and atoms relaxed, the pressure changes by +4.56 and −4.22 GPa, which is a bulk modulus of 220 GPa. Each 1% of volume changes a by 0.35% and c by 0.30%.", "The r²SCAN gap changes by −16 meV when squeezed and by +16 meV when stretched, so dE/d ln V is 0.80 eV and dE/dP is −3.6 meV per GPa.", "The least direct gap changes by −17 meV when squeezed and by +16 meV when stretched, so its dE/d ln V is 0.84 eV and its dE/dP is −3.8 meV per GPa.", "A slope of under 1 eV in the volume is within the method's error, so even its sign is unsure."]}, "run_times": {"this_property": ["r²SCAN relaxation in a fixed cell, 5 runs (8 atoms, 600 k-points): from 7 s (1 step) to 13 s (3 steps) on 4 vCPUs (AMD EPYC), summing to 52 s.", "r²SCAN single point with band energies, 3 runs (8 atoms, 128 k-points, bands at 51 k-points): 7 s each on 4 vCPUs (AMD EPYC), summing to 21 s.", "Together these used 4.9 vCPU-minutes."]}}